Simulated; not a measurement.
{"formula": "K2Cu2NpS4", "space_group": "C2/m", "property": "Bader charges", "method": {"name": "r²SCAN, with Bader's analysis of the density", "program": "our DFT code", "known_error": "In our tests on over 100 crystals, our DFT code's and VASP's mean charges of an element differed by 0.01 e in the median, and by about 0.3 e at most, in perchlorates, where our DFT code's match a calculation with all the electrons."}, "notes": ["Sites are numbered by element in the order of the structure's list, and are given only where an element's atoms differ by 0.05 e or more.", "A Bader charge is not an oxidation state: in a salt it's usually smaller, and in an alloy it also counts how the atoms share the space.", "Our own script averages the atoms' charges, and gives any maximum of the density on a bond between two like atoms of a non-metal or metalloid to those atoms.", "The values leave out spin–orbit coupling.", "The remaining notes are on the crystal's structure and ground state.", "A partly filled 5f shell has several states in r²SCAN, and a calculation can end in one that is up to 0.1 eV per atom above the lowest, with another gap and another ranking of the magnetic orders.", "The ground state's moments on neptunium are the spins alone, without the orbital moments that spin–orbit coupling brings. The real moments on neptunium, and their order, may be quite different, or they may vanish.", "r²SCAN puts the filled 5f levels of neptunium too high and the empty ones too low, so the real gap may be much wider than r²SCAN's.", "r²SCAN can choose the wrong magnetic order, or give one to a crystal that really has none."], "caution": "The crystal's structure or ground state is in some doubt; see the notes after the results.", "values": {"mean_charges_e": {"K": 0.82, "Cu": 0.47, "Np": 1.97, "S": -1.13}, "charges_of_unlike_sites_e": {"S1": -1.09, "S2": -1.17}, "mean_basin_volumes_Å3": {"K": 21.0, "Cu": 13.1, "Np": 18.8, "S": 28.4}}, "structure": {"cell": {"a": 14.307, "b": 3.946, "c": 7.553, "beta": 109.97}, "sites": [["K", "4i", 0.1361, 0, 0.5631], ["Cu", "4i", 0.3186, 0, 0.0135], ["Np", "2a", 0, 0, 0], ["S", "4i", 0.1997, 0, 0.1716], ["S", "4i", 0.478, 0, 0.2329]], "relaxed_in": "r²SCAN", "starting_structure": "a calculated one from the Alexandria database"}, "ground_state": {"method": "r²SCAN", "program": "our DFT code", "energy_above_hull_meV_per_atom": 0, "magnetic_order": "ferromagnetic", "kind_of_order_is_decided_in_this_method": false}, "notes_on_the_results": {"notes": ["The remaining notes are on the crystal's structure and ground state.", "The magnetic order is undecided, since the lowest states are too close to rank with confidence."]}, "run_times": {"this_property": ["Our DFT code, r²SCAN single point with Bader charges (9 atoms, 240 k-points, spin-polarised): 35 s on 16 vCPUs (Intel Xeon)."]}}